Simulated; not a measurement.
{"material": "amorphous SiO₂/largely crystalline HfO₂ with an oxide layer of 50% Ga and 50% Gd", "family": "dipole layers between amorphous silica and largely crystalline hafnia", "design": {"dopant": "Ga", "codopant": "Gd", "share": 50}, "added_cations_1e14_per_cm2": {"Ga": 3.63, "Gd": 3.63}, "method": "Learned potentials made this structure. NEP89 quenched the two films, and PET-MAD relaxed them, and then, with every mass set to 25 u, melted the middle of the stack at 5000 K, held it at 3200 K for 4.5 ps, cooled it to 1400 K in 9 ps and then to 100 K, and relaxed it. r²SCAN in VASP at 420 eV (PAW, Γ point, dipole correction) then relaxed it for up to 12 steps, towards 0.12 eV/Å. Atoms tagged 0 stayed where the potentials put them, and those tagged 2 moved as one body. A threshold shift is the vacuum step of a blank, which is the same stack with a layer of HfO₂, less this stack's. The learned potential is poor for open 4f shells, so it melted Y in place of Gd, and only the DFT relaxation tells the two apart. There Gd is trivalent, with its 4f electrons held in the core, so their levels are left out of the gap. Our DFT code has no PAW file of Eu, Gd or Yb with 4f in the core, so VASP calculated these cells. The undoped ones are our DFT code's.", "check_against_measurements": "This method missed its check: for six elements, differences between mean shifts were 0.32 V off, where 0.25 was allowed and predicting no change gives 0.44. That supports a large change's direction, and not its size. The other quantities are unchecked. No measured shift was compared for Ga. Measured with Gd alone, in other stacks: about −0.35 V from a cap of unknown dose, though +0.11 V without the gate's silicon overlayer (Caraveo-Frescas et al., Applied Physics Letters, 2012).", "limits": "There is no silicon channel, gate metal or fixed charge, and the layer was put at the interface by hand. The potentials have no explicit long-range electrostatics. PET-MAD's energies favour large dipoles more than r²SCAN's do, so it probably exaggerates differences between layers. The slab's free faces can set its gap. The melt's height is fixed by an assumed volume for each oxide, which the added thickness mostly repeats.", "note": "This is one small glass. Its step scatters from glass to glass by 0.6 to 1.2 V, depending on the layer, so only the mean of many is a prediction. A state's shares are of its weight inside VASP's PAW spheres, and another division would give other shares.", "zero_of_the_shifts": "The blank only adds HfO₂ to HfO₂, which should shift nothing, yet its vacuum step lies 0.26 ± 0.05 V from that of the stack with no layer, for an unknown cause. So the zero of these shifts is unsure by about that much, and those from the blank were mostly more negative than the measured ones. This layer's mean shift is negative from the blank and positive from the stack with no layer, so the calculation doesn't show which way it moves a threshold.", "threshold_shift_of_all_cells_V": {"mean": -0.247, "standard_error": 0.072, "cells": 127, "mean_from_the_stack_with_no_layer": 0.017}, "r2SCAN": {"vacuum_step_hafnia_less_silica_eV": -1.57, "slab_gap_eV": 3.972, "highest_filled_state_shares": {"O": 0.86, "Si": 0.0, "Hf": 0.1, "Ga": 0.0, "Gd": 0.04}, "lowest_empty_state_shares": {"O": 0.14, "Si": 0.0, "Hf": 0.85, "Ga": 0.01, "Gd": 0.0}, "threshold_shift_V": -0.038, "largest_force_left_eV_per_angstrom": 0.173, "dopants": {"Ga": {"effective_coordination_number": 4.55, "oxygen_bond_angstrom": 1.902, "share_of_its_oxygens_on_Si": 0.19, "share_of_its_oxygens_on_Hf": 0.62}, "Gd": {"effective_coordination_number": 5.28, "oxygen_bond_angstrom": 2.266, "share_of_its_oxygens_on_Si": 0.48, "share_of_its_oxygens_on_Hf": 0.52}}, "Si_O_Si_bridges": 43, "oxygens_on_one_Si": 10, "O_O_bonds": 0}, "structure_from_the_learned_potentials": {"cell_angstrom": [10.5, 10.5, 29.0], "elements": "O O O Si O Si O Si O O O Si Si O Si O Si O O Si O O O Si Si O O O Si Si O Si O Si O Si O Si O Si O O Si O Si O O O O Si O O O O O O O O O O Si O Si O Si O O O O O Si O Hf Hf O Hf O O O O O O Hf O Hf Hf O Hf O Hf O O O O O Hf Hf Hf O O Hf O Hf O O O O Hf Hf O O O Hf O O O Hf O O Hf O O O Hf O O O O O O Hf O Hf O O O Hf O O Hf O O Hf O O Ga O O Gd O O O O O O O Ga Gd Gd Ga Ga O Gd O", "tags": "11101001101000111110100100000011100101010110010010110101001111001000111022211212212212111122111211121212112121212212112221222121211121221212122111111111111111111111", "positions_angstrom": [[2.539, 5.901, 10.097], [6.505, 4.266, 15.826], [4.573, 0.395, 10.022], [3.048, 6.274, 8.646], [5.578, 5.816, 10.337], [3.704, 4.766, 6.181], [3.866, 1.414, 7.691], [4.494, 8.463, 13.237], [0.082, 8.219, 12.425], [5.513, 8.206, 5.566], [6.015, 5.076, 13.15], [8.765, 9.824, 6.499], [5.03, 0.634, 8.508], [2.208, 0.648, 5.742], [3.394, 10.395, 11.028], [5.959, 7.917, 12.762], [5.633, 7.118, 9.267], [8.127, 9.264, 11.831], [8.232, 1.72, 10.108], [8.962, 6.721, 6.69], [3.844, 4.583, 11.928], [8.94, 5.704, 7.97], [10.147, 10.12, 5.654], [2.422, 4.716, 11.178], [7.987, 1.631, 8.485], [7.657, 6.452, 5.719], [0.04, 3.918, 9.127], [5.44, 9.821, 7.616], [5.764, 9.775, 6.01], [8.961, 4.293, 8.766], [2.76, 0.972, 12.029], [7.13, 7.967, 11.621], [0.722, 1.367, 9.294], [3.611, 1.467, 6.091], [2.461, 5.691, 5.578], [5.614, 5.096, 14.746], [8.666, 0.412, 7.688], [9.638, 1.93, 12.651], [1.766, 6.825, 7.825], [0.915, 10.254, 9.299], [6.324, 6.992, 7.763], [8.253, 4.288, 10.242], [7.607, 2.964, 10.984], [6.371, 1.542, 8.558], [6.106, 6.777, 6.158], [10.049, 0.327, 12.484], [8.414, 3.063, 7.836], [5.112, 5.533, 5.755], [2.233, 9.792, 10.068], [1.471, 6.856, 6.216], [6.442, 8.204, 10.137], [10.167, 9.581, 10.117], [4.819, 0.511, 5.414], [2.194, 2.335, 17.946], [8.879, 8.308, 7.095], [6.064, 3.356, 11.168], [3.632, 4.993, 7.801], [3.628, 3.132, 5.768], [3.934, 9.153, 11.88], [0.019, 2.644, 11.505], [9.72, 9.416, 11.672], [3.265, 7.349, 13.552], [1.202, 9.896, 6.161], [1.726, 8.403, 5.681], [5.404, 4.792, 11.634], [1.096, 9.805, 7.765], [4.09, 7.516, 8.844], [7.354, 10.024, 5.682], [10.15, 2.198, 14.149], [2.235, 3.315, 10.346], [0.756, 2.785, 10.05], [10.402, 6.494, 5.948], [4.278, 9.514, 23.152], [9.535, 9.509, 23.164], [5.424, 0.761, 23.586], [3.376, 9.572, 19.331], [1.916, 4.208, 19.863], [0.498, 2.509, 21.767], [4.394, 7.775, 19.122], [5.75, 6.013, 21.767], [5.421, 4.264, 23.581], [1.945, 7.858, 19.872], [4.274, 6.01, 23.151], [8.28, 2.509, 21.581], [6.221, 0.696, 17.668], [1.616, 0.761, 22.049], [9.621, 4.51, 19.409], [0.591, 8.041, 18.169], [1.931, 0.757, 19.981], [8.249, 6.082, 19.483], [0.501, 9.51, 21.769], [8.276, 6.012, 21.58], [4.459, 4.245, 19.603], [1.922, 9.769, 17.832], [4.259, 5.669, 17.578], [1.61, 7.76, 22.045], [5.904, 4.372, 18.104], [3.476, 2.445, 19.535], [9.58, 7.578, 19.422], [2.984, 0.766, 23.524], [3.38, 2.855, 16.23], [0.178, 7.755, 23.579], [3.125, 6.005, 19.353], [5.42, 7.761, 23.582], [5.35, 6.582, 15.373], [3.31, 7.916, 16.536], [8.239, 0.761, 23.542], [5.272, 7.682, 17.255], [4.275, 2.51, 23.154], [4.543, 0.728, 19.579], [3.023, 6.007, 21.562], [1.522, 6.067, 18.054], [1.612, 4.259, 22.047], [3.029, 9.522, 21.564], [4.577, 9.9, 17.322], [5.756, 9.514, 21.772], [8.54, 2.746, 19.47], [8.145, 2.561, 12.487], [2.981, 4.262, 23.52], [9.532, 2.506, 23.164], [0.496, 6.008, 21.764], [8.876, 5.121, 14.39], [8.235, 7.761, 23.537], [6.866, 4.261, 22.063], [0.177, 4.258, 23.581], [10.185, 2.17, 18.427], [3.028, 2.508, 21.563], [7.416, 2.921, 17.876], [2.981, 7.763, 23.514], [9.996, 9.882, 18.568], [8.237, 9.313, 19.398], [0.841, 6.467, 14.513], [9.53, 6.007, 23.163], [7.495, 0.786, 19.592], [8.234, 4.26, 23.537], [8.284, 9.518, 21.581], [0.764, 4.032, 18.062], [0.182, 0.758, 23.584], [9.757, 4.417, 16.762], [6.87, 0.762, 22.066], [6.857, 6.171, 17.966], [5.755, 2.511, 21.773], [6.865, 7.762, 22.064], [7.082, 4.302, 19.934], [1.198, 5.044, 12.122], [1.484, 7.988, 13.669], [4.806, 2.542, 17.63], [1.685, 9.501, 14.656], [1.594, 0.94, 13.752], [8.094, 6.705, 11.677], [2.963, 1.147, 15.431], [1.881, 4.141, 16.259], [7.126, 7.732, 20.062], [4.16, 4.27, 14.911], [6.921, 9.212, 17.873], [9.99, 7.429, 16.687], [9.885, 5.935, 15.68], [2.882, 6.051, 15.543], [8.329, 3.074, 15.642], [0.821, 0.706, 18.492], [3.31, 9.687, 15.817], [7.125, 1.15, 16.077], [9.808, 5.897, 12.624], [4.6, 9.449, 14.494]]}, "structure_after_r2SCAN": {"cell_angstrom": [10.5, 10.5, 29.0], "elements": "O O O Si O Si O Si O O O Si Si O Si O Si O O Si O O O Si Si O O O Si Si O Si O Si O Si O Si O Si O O Si O Si O O O O Si O O O O O O O O O O Si O Si O Si O O O O O Si O Hf Hf O Hf O O O O O O Hf O Hf Hf O Hf O Hf O O O O O Hf Hf Hf O O Hf O Hf O O O O Hf Hf O O O Hf O O O Hf O O Hf O O O Hf O O O O O O Hf O Hf O O O Hf O O Hf O O Hf O O Ga O O Gd O O O O O O O Ga Gd Gd Ga Ga O Gd O", "tags": "11101001101000111110100100000011100101010110010010110101001111001000111022211212212212111122111211121212112121212212112221222121211121221212122111111111111111111111", "positions_angstrom": [[2.559, 5.927, 10.117], [6.801, 4.505, 15.695], [4.616, 0.434, 10.022], [3.048, 6.274, 8.646], [5.65, 5.847, 10.276], [3.704, 4.766, 6.181], [3.866, 1.414, 7.691], [4.683, 8.568, 13.182], [0.206, 8.34, 12.363], [5.513, 8.206, 5.566], [6.236, 5.203, 12.993], [8.765, 9.824, 6.499], [5.03, 0.634, 8.508], [2.208, 0.648, 5.742], [3.428, 10.457, 10.999], [6.095, 7.98, 12.64], [5.647, 7.162, 9.243], [8.194, 9.379, 11.775], [8.259, 1.728, 10.104], [8.962, 6.721, 6.69], [3.955, 4.606, 11.899], [8.94, 5.704, 7.97], [10.147, 10.12, 5.654], [2.522, 4.697, 11.158], [7.987, 1.631, 8.485], [7.657, 6.452, 5.719], [0.04, 3.918, 9.127], [5.44, 9.821, 7.616], [5.764, 9.775, 6.01], [8.961, 4.293, 8.766], [2.778, 1.088, 11.918], [7.242, 8.067, 11.487], [0.844, 1.408, 9.209], [3.611, 1.467, 6.091], [2.461, 5.691, 5.578], [5.918, 5.319, 14.597], [8.666, 0.412, 7.688], [9.74, 1.989, 12.605], [1.766, 6.825, 7.825], [0.978, 10.298, 9.278], [6.324, 6.992, 7.763], [8.282, 4.306, 10.248], [7.657, 2.975, 10.983], [6.371, 1.542, 8.558], [6.106, 6.777, 6.158], [10.117, 0.388, 12.524], [8.414, 3.063, 7.836], [5.112, 5.533, 5.755], [2.282, 9.799, 10.059], [1.471, 6.856, 6.216], [6.456, 8.295, 10.056], [10.208, 9.7, 10.1], [4.819, 0.511, 5.414], [2.611, 2.576, 17.746], [8.879, 8.308, 7.095], [6.11, 3.352, 11.144], [3.632, 4.993, 7.801], [3.628, 3.132, 5.768], [4.019, 9.286, 11.897], [0.109, 2.625, 11.425], [9.791, 9.521, 11.654], [3.449, 7.475, 13.488], [1.202, 9.896, 6.161], [1.726, 8.403, 5.681], [5.507, 4.827, 11.559], [1.096, 9.805, 7.765], [4.09, 7.516, 8.844], [7.354, 10.024, 5.682], [10.294, 2.355, 14.073], [2.333, 3.348, 10.25], [0.848, 2.81, 9.984], [10.402, 6.494, 5.948], [4.819, 9.779, 22.869], [10.076, 9.774, 22.881], [5.966, 1.026, 23.303], [3.888, 9.826, 19.064], [2.404, 4.469, 19.596], [1.04, 2.774, 21.485], [4.899, 8.014, 18.924], [6.291, 6.278, 21.484], [5.962, 4.529, 23.298], [2.439, 8.132, 19.574], [4.815, 6.276, 22.869], [8.822, 2.774, 21.298], [6.648, 0.936, 17.484], [2.157, 1.026, 21.767], [10.092, 4.742, 19.216], [1.088, 8.309, 17.886], [2.434, 0.991, 19.715], [8.74, 6.346, 19.205], [1.042, 9.776, 21.486], [8.817, 6.278, 21.298], [4.935, 4.504, 19.386], [2.413, 10.081, 17.522], [4.696, 5.917, 17.382], [2.152, 8.025, 21.763], [6.338, 4.632, 17.875], [3.958, 2.713, 19.272], [10.082, 7.822, 19.126], [3.526, 1.031, 23.242], [3.747, 3.048, 16.022], [0.719, 8.021, 23.296], [3.594, 6.268, 19.096], [5.961, 8.027, 23.3], [5.695, 6.824, 15.179], [3.636, 8.111, 16.491], [8.78, 1.027, 23.26], [5.676, 7.919, 17.021], [4.816, 2.776, 22.871], [5.03, 0.999, 19.322], [3.565, 6.273, 21.28], [1.964, 6.286, 17.787], [2.153, 4.524, 21.764], [3.571, 9.787, 21.282], [5.022, 10.091, 17.164], [6.297, 9.779, 21.49], [8.982, 3.002, 19.221], [8.242, 2.62, 12.481], [3.522, 4.528, 23.238], [10.074, 2.772, 22.881], [1.037, 6.273, 21.481], [9.045, 5.382, 14.27], [8.776, 8.027, 23.255], [7.407, 4.527, 21.78], [0.719, 4.523, 23.299], [10.606, 2.417, 18.175], [3.569, 2.774, 21.28], [7.779, 3.099, 17.68], [3.523, 8.028, 23.232], [10.506, 10.131, 18.308], [8.749, 9.57, 19.13], [1.074, 6.602, 14.343], [10.071, 6.272, 22.88], [8.001, 1.033, 19.381], [8.776, 4.526, 23.254], [8.826, 9.784, 21.299], [1.167, 4.294, 17.85], [0.723, 1.023, 23.302], [10.089, 4.703, 16.63], [7.411, 1.028, 21.784], [7.299, 6.424, 17.723], [6.296, 2.776, 21.491], [7.406, 8.027, 21.781], [7.577, 4.579, 19.665], [1.306, 4.919, 12.135], [1.664, 8.172, 13.572], [5.188, 2.81, 17.408], [1.926, 9.672, 14.575], [1.764, 1.161, 13.732], [8.256, 6.846, 11.446], [3.335, 1.333, 15.258], [2.187, 4.262, 16.022], [7.656, 7.989, 19.788], [4.477, 4.498, 14.783], [7.418, 9.507, 17.634], [10.423, 7.723, 16.464], [10.124, 6.196, 15.52], [3.134, 6.248, 15.432], [8.642, 3.292, 15.462], [1.304, 0.988, 18.23], [3.576, 9.889, 15.744], [7.404, 1.392, 15.83], [9.978, 6.021, 12.453], [4.879, 9.529, 14.447]]}, "run_times": ["melt and quench of 2 cells with the learned potential PET-MAD, 64 runs (164 atoms): 2,057 to 6,006 s each on 4 vCPUs (AMD EPYC, Intel Xeon).", "r²SCAN relaxation in VASP, 128 runs (164 atoms): 803 to 10,857 s each on 16 vCPUs (AMD EPYC, Intel Xeon).", "HSE06 single point in VASP, 4 runs (164 atoms): 1,574 to 2,315 s each on 16 vCPUs (AMD EPYC, Intel Xeon)."]}